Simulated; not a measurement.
{"formula": "FeH2C8O8F12", "space_group": "P-1", "property": "orbital make-up of the electronic states", "method": {"name": "r²SCAN+U+rVV10 (U = 2.5 eV on Fe), with Löwdin's projections of the states", "program": "our DFT code", "known_error": "In our tests on eleven compounds of Cr to Ni, VASP's U, which acts on other orbitals than our DFT code's, gave the d states 1 to 9 points more of the valence edge, in one made the lowest empty state another band's, and moved the d states' centre up by up to 0.4 eV and the anion's p down by up to 0.6 in the five where those were compared, while another choice of orbitals often changes a share by 10 to 60% of itself."}, "notes": ["Our DFT code projects the states on free atoms' orbitals, made orthogonal by Löwdin's method, and our own script averages over energy, so counts and shares are approximate.", "A shell's centre is the mean energy of the middle 80% of its filled states, over all its element's atoms, and its marks are the means around their 10% and 90% points. Its count includes its share of the bonds, so a formally empty shell has one too.", "Energies are from the valence-band top, and states are counted down to −12 eV. A shell may have gaps between its marks, so its centre is a mean and needn't be a level. Weight in a distant band can pull a mark far out, and the centre too.", "The U lowers the filled states of the shell that it acts on and raises the empty ones, so these figures depend on its size.", "The shares of the highest filled and the lowest empty state are means over any states that are degenerate with them. Those within 0.3 eV can differ, since a flatter band nearby can outweigh that state.", "The rest of the states lies in shells that aren't named, such as most elements' outer s, or in no orbital, as between the atoms. Most metals' empty p shells aren't projected on, so their neighbours' counts and shares take in part of that weight.", "The remaining notes are on the crystal's structure and ground state.", "In our tests on five chlorides and bromides, the gap in r²SCAN with a U was up to 1.5 eV too narrow. We have tested no fluoride, whose gap may be several eV too narrow.", "r²SCAN+U+rVV10 can choose the wrong magnetic order, or give one to a crystal that really has none."], "caution": "Some of these results are doubtful; see the notes after them.", "values": {"filled_shells": {"Fe 3d": {"electrons_per_atom": 6.1, "centre_eV": -3.27, "lower_mark_eV": -6.4, "upper_mark_eV": -0.3}, "H 1s": {"electrons_per_atom": 0.4, "centre_eV": -9.76, "lower_mark_eV": -11.9, "upper_mark_eV": -4.8}, "C 2p": {"electrons_per_atom": 1.5, "centre_eV": -8.44, "lower_mark_eV": -10.9, "upper_mark_eV": -4.6}, "O 2p": {"electrons_per_atom": 4.6, "centre_eV": -5.29, "lower_mark_eV": -9.3, "upper_mark_eV": -2.4}, "F 2p": {"electrons_per_atom": 5.2, "centre_eV": -6.69, "lower_mark_eV": -10.3, "upper_mark_eV": -4.9}}, "shares_within_0.3_eV_of_the_valence_band_top_percent": {"Fe 3d": 89, "O 2p": 6, "C 2p": 4, "the rest": 1}, "shares_within_0.3_eV_of_the_conduction_band_bottom_percent": {"C 2p": 43, "O 2p": 29, "Fe 3d": 19, "F 2p": 4, "the rest": 5}, "shares_of_the_highest_filled_state_percent": {"Fe 3d": 89, "O 2p": 7, "C 2p": 3, "the rest": 1}, "shares_of_the_lowest_empty_state_percent": {"C 2p": 49, "O 2p": 33, "Fe 3d": 6, "F 2p": 5, "the rest": 6}, "other_spins_edge_below_the_valence_band_top_eV": 1.39, "other_spins_edge_above_the_conduction_band_bottom_eV": 0.01, "top_and_bottom_have_opposite_spins": false}, "structure": {"cell": {"a": 8.094, "b": 9.44, "c": 10.58, "alpha": 113.6, "beta": 97.06, "gamma": 92.34}, "sites": [["Fe", "2i", 0.254, 0.107, 0.4929], ["H", "2i", 0.1693, 0.1153, 0.2196], ["H", "2i", 0.3177, 0.36, 0.7753], ["C", "2i", -0.0013, 0.5358, 0.7186], ["C", "2i", 0.0765, 0.9896, 0.6938], ["C", "2i", 0.1207, 0.4093, 0.6938], ["C", "2i", 0.1777, 0.0448, 0.842], ["C", "2i", 0.3429, 0.7358, 0.1479], ["C", "2i", 0.3721, 0.245, 0.2935], ["C", "2i", 0.4341, 0.8135, 0.3002], ["C", "2i", 0.4984, 0.3458, 0.2588], ["O", "2i", 0.0772, 0.0495, 0.3142], ["O", "2i", 0.1081, 0.3019, 0.5792], ["O", "2i", 0.1486, -0.0066, 0.5994], ["O", "2i", 0.2492, 0.1791, 0.1923], ["O", "2i", 0.2321, 0.4372, 0.8022], ["O", "2i", 0.3594, 0.9071, 0.3863], ["O", "2i", 0.3964, 0.233, 0.4047], ["O", "2i", 0.4216, 0.226, 0.6768], ["F", "2i", 0.0148, 0.3904, 0.1476], ["F", "2i", 0.0562, 0.6399, 0.673], ["F", "2i", 0.1265, 0.9613, 0.9089], ["F", "2i", 0.1524, 0.526, 0.3547], ["F", "2i", 0.1542, 0.1941, 0.9147], ["F", "2i", 0.2017, 0.6517, 0.1405], ["F", "2i", 0.3008, 0.8453, 0.1026], ["F", "2i", 0.3417, 0.0362, 0.8395], ["F", "2i", 0.4025, 0.5577, 0.6256], ["F", "2i", 0.4202, 0.4294, 0.198], ["F", "2i", 0.4385, 0.6432, 0.0624], ["F", "2i", 0.4064, 0.7457, 0.8289]], "relaxed_in": "r²SCAN+U+rVV10 (U = 2.5 eV on Fe)", "starting_structure": "a measured one from the Crystallography Open Database"}, "ground_state": {"method": "r²SCAN+U+rVV10", "program": "our DFT code", "energy_above_hull_meV_per_atom": 166, "magnetic_order": "ferromagnetic", "kind_of_order_is_decided_in_this_method": false}, "notes_on_the_results": {"notes": ["What a shell has below the lowest energy that is counted, as in the 2s bands of N, O and F, is left out, so its count can be short. That limit may run through a band here, so the marks and centres of H 1s, C 2p and F 2p may depend on it.", "The remaining notes are on the crystal's structure and ground state.", "The crystal's relaxation moved far from the starting structure.", "Its volume ends 12% smaller than in the measured structure from which it began. The calculation leaves out thermal and zero-point expansion.", "The magnetic order is undecided, since the lowest states are too close to rank with confidence.", "The electrons with a U may settle in several states, and this is the lowest that a search found in this cell."]}, "run_times": {"this_property": ["Our DFT code, r²SCAN+U+rVV10 single point with density of states (62 atoms, 36 k-points, 294-point k-mesh for the density of states, spin-polarised): 12 min on 16 vCPUs (Intel Xeon)."]}}